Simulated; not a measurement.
{"material": "amorphous Hf₇₈Y₁₅Zr₇ oxide", "nominal_atomic_percent": {"Hf": 26.67, "O": 65.81, "Y": 5.13, "Zr": 2.39}, "how_its_cells_were_made": "The learned potential PET-MAD-S 1.6 cooled 6 melts of about 101 atoms (starting temperature 4300 to 4500 K) at 96 to 300 K/ps, with its pressure corrected to DFT's, to 45% of their starting temperature, and then to 300 K in a few ps. VASP, in r²SCAN+rVV10 without spin, then relaxed each glass's atoms and volume at 0 K. Springs kept the hot anions from pairing. So fast a quench leaves more disorder than a real glass has, and the composition may really crystallise or unmix.", "cell": "Number 5 of 6. One cell's values scatter about the glass's.", "atoms_in_the_cell": {"Hf": 27, "O": 67, "Y": 6, "Zr": 2}, "structure": {"method": "A learned potential's quench, last relaxed in r²SCAN+rVV10 by our DFT code.", "cubic_cell_side_angstrom": 10.862, "positions_angstrom": {"Hf": [[9.38, 8.11, 9.65], [3.88, 9.62, 10.3], [3.34, 0.52, 2.63], [1.33, 8.56, 4.18], [1.0, 10.69, 0.43], [1.2, 1.93, 8.6], [6.74, 4.5, 9.64], [1.46, 3.63, 0.36], [5.3, 2.05, 4.92], [6.93, 4.42, 6.39], [9.0, 1.68, 0.06], [10.07, 7.49, 6.44], [6.92, 7.39, 6.41], [1.51, 9.42, 7.86], [4.06, 5.29, 0.87], [4.27, 8.1, 2.42], [9.28, 1.32, 6.99], [6.66, 7.99, 0.31], [6.29, 5.4, 3.07], [4.59, 1.92, 10.82], [10.11, 0.02, 3.0], [10.07, 4.68, 8.47], [3.81, 3.67, 8.07], [7.53, 10.35, 5.08], [4.39, 6.95, 8.6], [4.29, 9.58, 5.48], [1.12, 7.46, 1.0]], "O": [[2.95, 2.6, 9.63], [5.04, 3.4, 6.45], [3.46, 1.82, 4.22], [9.34, 0.93, 4.87], [8.63, 7.66, 0.89], [5.99, 4.57, 1.16], [2.23, 7.45, 2.63], [2.87, 10.38, 6.73], [6.36, 7.47, 2.4], [8.81, 1.1, 8.99], [4.4, 7.31, 0.45], [2.54, 9.21, 1.01], [5.47, 0.36, 5.97], [5.0, 1.55, 1.96], [2.03, 5.67, 0.47], [8.79, 1.68, 2.17], [0.39, 1.84, 10.61], [0.12, 3.98, 1.74], [10.49, 3.64, 4.51], [2.44, 2.5, 7.1], [1.8, 10.8, 9.39], [7.89, 2.65, 6.18], [4.67, 7.84, 6.8], [10.43, 2.83, 7.67], [7.94, 10.62, 7.0], [3.55, 7.91, 4.51], [3.31, 5.54, 7.35], [10.06, 6.2, 9.9], [10.48, 8.77, 8.03], [0.4, 0.48, 7.25], [9.89, 10.82, 0.82], [8.06, 4.34, 8.13], [0.07, 8.98, 2.48], [5.5, 8.53, 9.32], [0.22, 10.16, 4.67], [8.3, 9.87, 3.13], [0.3, 8.79, 10.53], [1.2, 0.72, 2.39], [0.93, 4.03, 9.34], [2.85, 8.29, 8.99], [2.63, 10.2, 4.22], [4.79, 9.97, 3.27], [5.51, 2.94, 9.17], [7.84, 9.34, 10.13], [8.29, 5.38, 2.93], [8.58, 8.43, 5.35], [4.75, 0.35, 9.5], [10.71, 6.97, 4.47], [8.34, 7.56, 7.87], [4.32, 5.95, 2.79], [6.44, 3.7, 4.21], [10.68, 5.74, 7.04], [6.21, 8.86, 5.16], [6.07, 5.78, 7.79], [3.33, 3.41, 1.1], [5.37, 9.56, 0.9], [3.1, 0.63, 0.58], [6.95, 1.22, 0.04], [4.46, 5.15, 9.69], [8.52, 3.66, 10.54], [5.69, 5.95, 5.11], [1.29, 8.13, 6.22], [7.16, 6.29, 10.3], [10.66, 6.43, 2.03], [6.84, 1.11, 3.99], [2.27, 5.11, 4.5], [8.11, 5.89, 5.75]], "Y": [[8.55, 2.86, 3.97], [1.66, 0.96, 5.44], [9.11, 5.39, 0.89], [8.99, 7.71, 3.1], [6.85, 10.83, 8.94], [6.73, 0.22, 1.99]], "Zr": [[3.69, 6.11, 5.41], [0.48, 5.09, 3.63]]}}, "density": {"method": "The volume that VASP's r²SCAN+rVV10 gave after the learned potential's quench.", "known_error": "It was 4% from the measured density (root mean square) in 45 oxide glasses and dense films.", "g_per_cm3": 8.56}, "thermal_conductivity": {"method": "Calculated by the harmonic theory of Allen and Feldman, in r²SCAN+rVV10 without spin, by our plane-wave PAW DFT code. That relaxed the cell's atoms again at its volume, to 0.003 eV/Å, and found its force constants by perturbation theory, at 500 eV and Γ. They were interpolated to 4×4×4 wavevectors, with the long-ranged forces of the Born charges. A mode's diffusivity sums its couplings to the others by the heat flux, and we gave that sum's delta function a Gaussian's standard deviation of 1.1 meV, which is four spacings of the lower half of the modes. The modes have Bose–Einstein statistics, and the structure is frozen at every temperature. Anharmonicity, the long free paths of sound waves, any electrons' heat and a film's interfaces are left out.", "known_error": "It usually reads low, and it failed its check on films. For about 55 bulk oxide glasses at room temperature, it gave a median 0.8 of the measured value, and 0.65 to 1.1 for eight in ten. About a quarter of those were measured as diffusivities, which we multiplied by our own heat capacities. For 19 oxide and nitride films the median was 0.8 too, but that range was 0.5 to 1.6, and it predicted the changes between one laboratory's films no better than assuming none. In–Zn and In–Ga–Zn oxides read 0.45 to 0.75, and no oxide of Hf or Zr could be checked. Other temperatures are nearly unchecked, and the cold values can be much lower still, as Si₃N₄'s was at 100 K.", "at_300_k_w_per_m_k": 0.79, "along_x_y_and_z_at_300_k_w_per_m_k": [0.777, 0.774, 0.817], "by_temperature_w_per_m_k": {"100 K": 0.384, "150 K": 0.532, "200 K": 0.647, "250 K": 0.73, "300 K": 0.79, "400 K": 0.864, "500 K": 0.905, "600 K": 0.929}}, "dielectric_response": {"method": "Perturbation theory in r²SCAN+rVV10 by our DFT code, on a shifted 2×2×2 mesh, with the ions' part from the harmonic modes at Γ. One soft mode can dominate that part in a cell.", "known_error": "These weren't themselves checked against measurements. In 356 oxide cells both constants were a median 2% above those of a method in VASP, whose static constant erred by about 25% against measured oxides. That one was 1.6 to 1.8 times too high for five of nine films with much La or Zr, and only 0.4 to 0.6 of the four highest measured constants, those of Nb₂O₅, SrTa₂O₆, LaLuO₃ and a bismuth borate.", "electronic_dielectric_constant": 4.31, "static_dielectric_constant": 20.2, "mean_born_charges_e": {"Hf": 4.9, "O": -2.47, "Y": 3.86, "Zr": 4.98}}, "notes_on_the_results": {"remarks": ["2 of the 6 melts showed Bragg peaks at first, and ended amorphous only when cooled again, faster."]}, "run_times": ["r²SCAN+rVV10 relaxation, perturbation theory with a field and Allen–Feldman sums in our DFT code (102 atoms): 925 s on 16 vCPUs (AMD EPYC)."]}